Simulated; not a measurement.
{"formula": "Cs3CuF6", "space_group": "C2/m", "property": "refractive index and optical absorption", "method": {"name": "r²SCAN by independent particles, moved to HSE06's gap, without excitons, local fields, phonons or spin–orbit coupling", "program": "dft", "known_error": "We have no test on magnets, and in our tests on 54 other crystals with direct gaps over 1.2 eV, it missed the refractive index measured below the gap by 3% on average."}, "notes": ["In a magnet one shift for all transitions is crude, and those within an ion's own shell, which colour many such crystals, are missing.", "The onsets share the error of HSE06's gap. In our tests on 44 magnetic insulators of 3d metals, HSE06 missed the measured gap, mostly an edge of absorption, by 0.7 eV on average, and was usually too wide.", "The remaining notes are on the crystal's structure and ground state.", "r²SCAN can choose the wrong magnetic order, or give one to a crystal that really has none."], "caution": "The crystal's structure or ground state is in some doubt; see the notes after the results.", "structure": {"cell": {"a": 11.374, "b": 6.51, "c": 6.72, "beta": 124.85}, "sites": [["Cs", "2a", 0, 0, 0], ["Cs", "4i", 0.2451, 0, 0.7422], ["Cu", "2d", 0, 0.5, 0.5], ["F", "4i", 0.3003, 0, 0.2522], ["F", "8j", 0.0276, 0.2937, 0.3304]], "relaxed_in": "r²SCAN", "starting_structure": "a calculated one from the Alexandria database"}, "values": {"refractive_index_at_long_wavelengths": 1.57, "electronic_permittivity": 2.47, "refractive_index_at_589_nm": 1.6, "birefringence_at_long_wavelengths": 0.002, "birefringence_at_589_nm": 0.002, "abbe_number": 31, "onset_of_direct_absorption_at_1_per_μm_eV": 4.23, "onset_above_band_gap_eV": 0.01, "onset_of_direct_absorption_at_10_per_μm_eV": 4.23, "direct_absorption_at_589_nm_per_μm": 0, "efficiency_of_an_ideal_solar_cell_0.5_μm_thick_by_direct_absorption_percent": 0.0}, "ground_state": {"method": "r²SCAN", "program": "dft", "energy_above_hull_meV_per_atom": 0, "magnetic_order": "antiferromagnetic"}, "notes_on_the_results": {"notes": ["Every transition is moved up by 1.94 eV, which makes the least direct gap 4.23 eV, as in HSE06. That is also its band gap, to within 0.02 eV.", "The transition across r²SCAN's least direct gap is weak: its Kane energy 2|p|²/m is 0.10 eV, as a mean over polarisations. Several states lie at each end, and the Kane energy is summed over those at one end. The first transition at that point whose mean Kane energy is 1 eV or more lies 2.36 eV higher. But absorption is strong just above that gap, so the transition across the least direct gap doesn't describe the edge.", "Up to 11 eV, the mean ε₂, smoothed by 0.1 eV, has peaks of 3.7 at 5.2 eV and 4.7 at 6.6 eV.", "The remaining notes are on the crystal's structure and ground state.", "The crystal's relaxation began in space group P-1 with 10 atoms in the primitive cell, and ended within 0.03 Å of the higher symmetry of space group C2/m.", "Without a U, the gap in r²SCAN of a compound with moments on an open d shell can be several times too narrow."]}, "run_times": {"this_property": ["HSE06 single point with band energies (20 atoms, 24 k-points, bands at 6 k-points, spin-polarised): 52 s on 16 vCPUs (AMD EPYC).", "r²SCAN single point with independent-particle optics (20 atoms, 108 k-points, 167 bands, k·p interpolation between the k-points, spin-polarised): 2.2 min on 16 vCPUs (Intel Xeon).", "r²SCAN single point with independent-particle optics (20 atoms, 108 k-points, 1 k-point for the optics, 33 empty bands, spin-polarised): 90 s on 16 vCPUs (Intel Xeon).", "Together these used 74 vCPU-minutes."]}}